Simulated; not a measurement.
{"formula": "Fe2SiO4", "space_group": "Pnma", "property": "relaxed structure and ground state", "method": {"name": "r²SCAN", "program": "dft", "in_general": "The crystal is relaxed with density functional theory in a plane-wave PAW code, using r²SCAN, a meta-GGA functional, with spin. DFT starts from a learned potential's guess (PET-MAD or PET-OMat) where that lies near the starting structure, and from the starting structure too where the guess goes far. A few collinear magnetic orders are tried wherever a moment survives, and the relaxation keeps the starting symmetry unless such an order lowers it. All this is at 0 K, for perfectly ordered crystals, without zero-point energy, spin–orbit coupling, a Hubbard U or long-range dispersion forces."}, "structure": {"cell": {"a": 10.406, "b": 6.055, "c": 4.821}, "sites": [["Fe", "4a", 0, 0, 0], ["Fe", "4c", 0.22, 0.25, 0.4853], ["Si", "4c", 0.4021, 0.25, 0.9326], ["O", "4c", 0.0469, 0.25, 0.708], ["O", "4c", 0.4095, 0.25, 0.2701], ["O", "8d", 0.1671, 0.5347, 0.2924]], "relaxed_in": "r²SCAN", "starting_structure": "a measured one from the Crystallography Open Database", "before_relaxation": {"space_group": "Pnma", "cell": {"a": 10.471, "b": 6.086, "c": 4.818}, "sites": [["Fe", "4a", 0, 0, 0], ["Fe", "4c", 0.22, 0.25, 0.4853], ["Si", "4c", 0.4025, 0.25, 0.9292], ["O", "4c", 0.0471, 0.25, 0.7076], ["O", "4c", 0.4072, 0.25, 0.2687], ["O", "8d", 0.1637, 0.5383, 0.2884]]}}, "values": {"volume_Å3_per_atom": 10.85, "density_g_per_cm3": 4.46, "formation_energy_eV_per_atom": -2.009, "cohesive_energy_eV_per_atom": 5.63, "band_gap_eV": 0.41, "least_direct_gap_eV": 0.47, "magnetic_order": "antiferromagnetic", "net_spin_moment_μB_per_formula_unit": 0.0, "largest_atomic_spin_moment_μB": 3.42}, "measured": ["Measured at 293 K: a = 10.471 Å, b = 6.086 Å and c = 4.818 Å (Smyth, American Mineralogist 60, 1092, 1975; COD 9000469). The relaxed volume is 1.1% smaller. In the measured cell, the relaxed fractional coordinates put every atom within 0.05 Å of its measured place."], "notes_on_the_results": {"notes": ["Relaxed Fe₂SiO₄: space group Pnma, 28 atoms in the primitive cell, 10.85 Å³ per atom, 4.46 g/cm³", "Neighbours: Fe1 has 6 O (2 at 2.10, 2 at 2.12 and 2 at 2.25 Å) [FeO₆ octahedron, angles 72 to 108°]. Fe2 has 6 O at 2.03 to 2.30 Å [FeO₆ octahedron, uneven bonds, angles 69 to 116°]. Si has 4 O (1 at 1.63, 2 at 1.64 and 1 at 1.65 Å) [SiO₄ tetrahedron, angles 103 to 116°]. O1 has 1 Si at 1.65 Å and 3 Fe (1 at 2.10 and 2 at 2.12 Å). O2 has 1 Si at 1.63 Å and 3 Fe (2 at 2.10 and 1 at 2.23 Å). O3 has 1 Si at 1.64 Å and 3 Fe (1 at 2.03, 1 at 2.25 and 1 at 2.30 Å). The shortest Fe–Si distance is 2.77 Å, Fe–Fe 3.03 Å and Si–Si 3.71 Å.", "Formation energy: −2.009 eV per atom, from ferromagnetic bcc Fe (space group Im-3m), Si (space group Fd-3m) and O₂ molecules.", "Magnetism: antiferromagnetic, with no net moment. Spins are parallel out to 3.28 Å, and opposed in all of the Fe1–Fe2 pairs at 3.61 Å and in all at 3.70 Å. The spins form alternating (001) layers, 2.4 Å apart. The moments within atomic spheres, whose radii are about 0.4 of each atom's shortest bond and so grow with it, are Fe1 ±3.42, Fe2 ±3.38, O1 ±0.04, O2 ±0.11 μB.", "This is the lowest state found from 38 collinear starts. On the structure relaxed from parallel spins, rougher runs with fewer k-points give the states these energies in meV per Fe, by the share of pairs that are opposed: this order (none of Fe1–Fe1 at 3.04 Å, all of Fe1–Fe2 at 3.61 Å and all of Fe1–Fe1 at 5.75 Å), −23; half of Fe1–Fe1 at 3.04 Å, 3/4 of Fe1–Fe2 at 3.61 Å and half of Fe1–Fe1 at 5.75 Å, −19.0; all of Fe1–Fe1 at 3.04 Å, half of Fe1–Fe2 at 3.61 Å and none of Fe1–Fe1 at 5.75 Å, −16.8; parallel, 0. With each relaxed and with the full k-points, this state lies 24 meV per Fe below parallel spins. The list leaves out further states, from −16.0 up.", "Band gap (r²SCAN): 0.41 eV, indirect, from the zone-boundary point k = (0, 0, 0.5) to the zone-boundary point k = (0.5, 0, 0). The least direct gap is 0.47 eV, at Γ. Here k is in the reciprocal axes of the conventional cell."]}, "run_times": {"this_calculation": ["The learned potential PET-OMat, first guess at the structure, which DFT may not use (28 atoms): 15 s on 4 vCPUs (AMD EPYC).", "r²SCAN single point, 7 runs (28 atoms): from 13 s (40 k-points, light settings) to 84 s (40 k-points, spin-polarised, light settings) on 4 vCPUs (AMD EPYC), summing to 7.0 min.", "r²SCAN single point, 36 runs (spin-polarised): from 12 s (28 atoms, 40 k-points, light settings) to 84 s (28 atoms, 126 k-points) on 16 vCPUs, summing to 19 min.", "r²SCAN single point (28 atoms, 120 k-points, spin-polarised): 1.8 min on 32 vCPUs (Intel Xeon).", "r²SCAN relaxation, 2 runs (28 atoms, 72 k-points, spin-polarised): 2.5 min (7 steps) and 2.8 min (6 steps) on 16 vCPUs.", "r²SCAN relaxation (28 atoms, 72 k-points, spin-polarised, 9 steps): 9.7 min on 32 vCPUs (AMD EPYC).", "r²SCAN relaxation, with its SCF unconverged (28 atoms, 72 k-points, spin-polarised): 2.0 min on 16 vCPUs (AMD EPYC).", "r²SCAN single point with band energies, 2 runs (28 atoms, 126 k-points, spin-polarised): 2.1 min (bands at 150 k-points) and 3.5 min (bands at 35 k-points) on 16 vCPUs.", "Together these used 15 vCPU-hours."]}}